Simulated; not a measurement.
{"formula": "(NH4)3Ga2(PO4)3", "space_group": "C2/c", "property": "electric field gradients and quadrupole couplings", "method": {"name": "r²SCAN", "program": "dft", "known_error": "In our tests on 74 crystals, 83 quadrupole couplings of various elements lay typically 10% from the measured ones, and within 25% four times in five, though small ones can be far off."}, "notes": ["The gradients are for atoms at rest. Vzz is the tensor's principal value of largest size. A coupling is the size of eQVzz/h, for the isotope's tabulated quadrupole moment Q (Stone, IAEA, INDC(NDS)-0833, 2021). A site's number counts its element's sites in the structure's order.", "Our tests had no ²H, and no ¹⁴N in a molecule. Where water or a CH₃, NH₃ or NH₄ group turns, a measured coupling is an average, and can be far smaller.", "The remaining notes are on the crystal's structure and ground state.", "The gap in r²SCAN is typically 20 to 30% too narrow, by our tests."], "caution": "Some of these results are doubtful; see the notes after them.", "values": {"sites": {"N1": {"Vzz_1e21_V_per_m2": -1.68, "asymmetry": 0.82, "isotope": "14N", "quadrupole_coupling_size_MHz": 0.828, "highest_NQR_line_MHz": 0.792}, "N2": {"Vzz_1e21_V_per_m2": -0.6, "asymmetry": 0.07, "isotope": "14N", "quadrupole_coupling_size_MHz": 0.297, "highest_NQR_line_MHz": 0.228}, "H1": {"Vzz_1e21_V_per_m2": 2.18, "asymmetry": 0.03, "isotope": "2H", "quadrupole_coupling_size_MHz": 0.151, "highest_NQR_line_MHz": 0.114}, "H2": {"Vzz_1e21_V_per_m2": 2.42, "asymmetry": 0.01, "isotope": "2H", "quadrupole_coupling_size_MHz": 0.167, "highest_NQR_line_MHz": 0.126}, "H3": {"Vzz_1e21_V_per_m2": 3.38, "asymmetry": 0.01, "isotope": "2H", "quadrupole_coupling_size_MHz": 0.233, "highest_NQR_line_MHz": 0.176}, "H4": {"Vzz_1e21_V_per_m2": 2.84, "asymmetry": 0.01, "isotope": "2H", "quadrupole_coupling_size_MHz": 0.196, "highest_NQR_line_MHz": 0.148}, "H5": {"Vzz_1e21_V_per_m2": 2.91, "asymmetry": 0.01, "isotope": "2H", "quadrupole_coupling_size_MHz": 0.201, "highest_NQR_line_MHz": 0.151}, "H6": {"Vzz_1e21_V_per_m2": 2.74, "asymmetry": 0.01, "isotope": "2H", "quadrupole_coupling_size_MHz": 0.19, "highest_NQR_line_MHz": 0.143}, "Ga": {"Vzz_1e21_V_per_m2": -1.93, "asymmetry": 0.85, "Vzz_axis": "at 54° to its shortest bond (to O)", "isotope": "69Ga", "quadrupole_coupling_size_MHz": 7.98, "highest_NQR_line_MHz": 4.44}, "P1": {"Vzz_1e21_V_per_m2": -1.16, "asymmetry": 0.2}, "P2": {"Vzz_1e21_V_per_m2": -2.01, "asymmetry": 0.85}, "O1": {"Vzz_1e21_V_per_m2": 10.8, "asymmetry": 0.5, "isotope": "17O", "quadrupole_coupling_size_MHz": 6.69, "highest_NQR_line_MHz": 1.92}, "O2": {"Vzz_1e21_V_per_m2": 9.91, "asymmetry": 0.36, "isotope": "17O", "quadrupole_coupling_size_MHz": 6.13, "highest_NQR_line_MHz": 1.8}, "O3": {"Vzz_1e21_V_per_m2": 8.38, "asymmetry": 0.41, "isotope": "17O", "quadrupole_coupling_size_MHz": 5.19, "highest_NQR_line_MHz": 1.51}, "O4": {"Vzz_1e21_V_per_m2": 10.3, "asymmetry": 0.64, "isotope": "17O", "quadrupole_coupling_size_MHz": 6.4, "highest_NQR_line_MHz": 1.8}, "O5": {"Vzz_1e21_V_per_m2": 9.27, "asymmetry": 0.42, "isotope": "17O", "quadrupole_coupling_size_MHz": 5.74, "highest_NQR_line_MHz": 1.67}, "O6": {"Vzz_1e21_V_per_m2": 10.9, "asymmetry": 0.44, "isotope": "17O", "quadrupole_coupling_size_MHz": 6.78, "highest_NQR_line_MHz": 1.96}}}, "structure": {"cell": {"a": 13.373, "b": 10.222, "c": 9.063, "beta": 110.59}, "sites": [["N", "4e", 0, 0.0975, 0.25], ["N", "8f", 0.1112, 0.2047, 0.9605], ["H", "8f", 0.0415, 0.0347, 0.1998], ["H", "8f", 0.0322, 0.1758, 0.9351], ["H", "8f", 0.0527, 0.1548, 0.3335], ["H", "8f", 0.1125, 0.2568, 0.864], ["H", "8f", 0.1379, 0.2655, 0.0569], ["H", "8f", 0.1592, 0.1228, 0.978], ["Ga", "8f", 0.1669, 0.4249, 0.5781], ["P", "4e", 0, 0.505, 0.25], ["P", "8f", 0.2083, 0.1246, 0.6613], ["O", "8f", 0.0508, 0.4121, 0.3913], ["O", "8f", 0.0805, 0.404, 0.715], ["O", "8f", 0.0925, 0.1023, 0.6443], ["O", "8f", 0.2147, 0.4139, 0.1713], ["O", "8f", 0.2315, 0.0444, 0.5336], ["O", "8f", 0.2369, 0.2702, 0.6548]], "relaxed_in": "r²SCAN", "starting_structure": "a calculated one from the Materials Project"}, "ground_state": {"method": "r²SCAN", "program": "dft", "energy_above_hull_meV_per_atom": 0, "magnetic_order": "none"}, "notes_on_the_results": {"notes": ["By Löwdin's projections, Ga's p orbital along the axis of Vzz holds 0.41 electrons, and the two across it 0.41 each on average. These counts move charge from anions to cations, so they compare only between sites with like neighbours, and to about 0.03 electron. In our tests an imbalance of under 0.2 electron followed the gradient poorly.", "Where the asymmetry is near 1, Vzz's sign and axis say little."]}, "run_times": {"this_property": ["r²SCAN single point with electric field gradients (64 atoms, 75 k-points): 17 s on 16 vCPUs (AMD EPYC).", "r²SCAN single point (64 atoms, 75 k-points): 36 s on 16 vCPUs (AMD EPYC).", "Together these used 14 vCPU-minutes."]}}